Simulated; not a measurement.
{"formula": "Fr2Rh3S4", "space_group": "Fmmm", "property": "electric field gradients and quadrupole couplings", "method": {"name": "r²SCAN+rVV10", "program": "dft", "known_error": "In our tests on 74 crystals, none a known magnet or with a U, 83 quadrupole couplings lay typically 10% from the measured ones, but small ones can be far off, and in four salts with nearly degenerate d orbitals Fe's Mössbauer splittings were mostly 1.6 to 3 times too large."}, "notes": ["The gradients are for atoms at rest. Vzz is the tensor's principal value of largest size. A coupling is the size of eQVzz/h, for the isotope's tabulated quadrupole moment Q (Stone, IAEA, INDC(NDS)-0833, 2021). A site's number counts its element's sites in the structure's order.", "We haven't compared a gradient at Fr with measurement, so the known error doesn't cover it.", "The gradients are those of the magnetic state, whose order, uneven filling of the orbitals or slight distortion can give a site a gradient or an asymmetry that the structure's symmetry forbids. Where it makes a site's atoms differ, the largest is given. An NQR line leaves out the hyperfine field of that order, which would split it.", "The values leave out spin–orbit coupling.", "The remaining notes are on the crystal's structure and ground state.", "Nearly all the compounds of Fr from which the hull is built are copies of like elements' compounds, so a missing competing phase is likelier than usual.", "The magnetic orders were compared without spin–orbit coupling, which is strong on Rh, and can change which is lowest.", "r²SCAN+rVV10 can choose the wrong magnetic order, or give one to a crystal that really has none."], "caution": "The crystal's structure or ground state is in some doubt; see the notes after the results.", "structure": {"cell": {"a": 6.066, "b": 10.371, "c": 14.937}, "sites": [["Fr", "8i", 0, 0, 0.3366], ["Rh", "4a", 0, 0, 0], ["Rh", "8e", 0.25, 0.25, 0], ["S", "16m", 0, 0.1673, 0.104]], "relaxed_in": "r²SCAN+rVV10", "starting_structure": "a guess, made by putting other elements into another crystal's structure, with its cell estimated from like compounds, by learned potentials and a fit to DFT's volumes"}, "values": {"sites": {"Fr": {"Vzz_1e21_V_per_m2": -10.4, "asymmetry": 0.07}, "Rh1": {"Vzz_1e21_V_per_m2": -5.53, "asymmetry": 0.46}, "Rh2": {"Vzz_1e21_V_per_m2": -5.61, "asymmetry": 0.63}, "S": {"Vzz_1e21_V_per_m2": -4.66, "asymmetry": 0.05, "Vzz_axis": "along c", "isotope": "33S", "quadrupole_coupling_size_MHz": 7.82, "highest_NQR_line_MHz": 3.91}}}, "ground_state": {"method": "r²SCAN+rVV10", "program": "dft", "energy_above_hull_meV_per_atom": 0, "magnetic_order": "ferromagnetic", "kind_of_order_is_decided_in_this_method": false}, "notes_on_the_results": {"notes": ["Among the atoms of S, Vzz lies along 2 different directions.", "By Löwdin's projections, S's p orbital along the axis of Vzz holds 1.62 electrons, and the two across it 1.51 each on average. These counts move charge from anions to cations, so they compare only between sites with like neighbours, and to about 0.03 electron. In our tests an imbalance of under 0.2 electron followed the gradient poorly.", "The remaining notes are on the crystal's structure and ground state.", "The magnetic order is undecided, since the lowest states are too close to rank with confidence.", "Calculated moments can open a gap as narrow as this crystal's in one that is really a metal, as r²SCAN's do in TaSe₂, though a real gap may also be wider."]}, "run_times": {"this_property": ["r²SCAN+rVV10 single point with electric field gradients (9 atoms, 192 k-points, spin-polarised): 17 s on 16 vCPUs (AMD EPYC).", "r²SCAN+rVV10 single point (9 atoms, 192 k-points, spin-polarised): 32 s on 16 vCPUs (Intel Xeon).", "Together these used 13 vCPU-minutes."]}}